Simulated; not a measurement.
{"formula": "Sn2P3O10", "space_group": "P2_1/m", "property": "band gap", "method": {"name": "HSE06, without phonons or spin–orbit coupling, but for the values that name the coupling", "program": "dft", "known_error": "In our tests HSE06 closed several narrow gaps, of up to 0.3 eV, and an optical one of 0.75 eV. A zero can also be false where the real crystal has a lower symmetry."}, "notes": ["The calculation keeps the crystal's symmetry, so it could miss a gap that needs orbitals or charges to order, or atoms to pair."], "caution": "The crystal's structure or ground state is in some doubt; see the notes after the results.", "structure": {"cell": {"a": 5.062, "b": 9.355, "c": 9.284, "beta": 102.98}, "sites": [["Sn", "4f", 0.0477, 0.0401, 0.3451], ["P", "2e", 0.2522, 0.25, 0.8571], ["P", "2e", 0.4509, 0.25, 0.187], ["P", "2e", 0.5017, 0.25, 0.5941], ["O", "2e", 0.2176, 0.25, 0.491], ["O", "2e", 0.4498, 0.25, 0.0147], ["O", "2e", 0.4752, 0.25, 0.7629], ["O", "2e", 0.7552, 0.25, 0.2592], ["O", "4f", 0.0923, 0.1133, 0.8339], ["O", "4f", 0.3085, 0.1139, 0.217], ["O", "4f", 0.3545, 0.6139, 0.4267]], "relaxed_in": "r²SCAN", "starting_structure": "a calculated one from the Materials Project"}, "values": {"band_gap_eV": 0.0, "band_gap_with_spin_orbit_eV": 0.0}, "ground_state": {"method": "r²SCAN", "program": "dft", "energy_above_hull_meV_per_atom": 103, "band_gap_eV": 0.0, "band_gap_with_spin_orbit_eV": 0.0, "magnetic_order": "none"}, "notes_on_the_results": {"notes": ["When HSE06 is made self-consistent with spin–orbit coupling, any gap is still under 0.05 eV.", "The remaining notes are on the crystal's structure and ground state.", "Learned potentials relaxed some other structures of this formula and put them higher, and DFT didn't calculate them, so one may still be lower.", "The ground state's Fermi level lies about 0.6 eV above a gap of about 0.4 eV, with 2 electrons between them for every 30 atoms, and about 0.4 eV below a gap of about 2.6 eV, with 2 holes between them for every 30 atoms."]}, "run_times": {"this_property": ["HSE06 single point with band energies (30 atoms, 45 k-points, bands at 15 k-points): 48 s on 32 vCPUs (Intel Xeon).", "HSE06+SOC single point with band energies (30 atoms, 45 k-points, bands at 3 k-points): 22 min on 8 vCPUs (Intel Xeon).", "Together these used 3.4 vCPU-hours."]}}